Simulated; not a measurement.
{"formula": "SrMo2O4(AsO4)2", "space_group": "P2_1/c", "property": "Bader charges", "method": {"name": "r²SCAN, with Bader's analysis of the density", "program": "our DFT code", "known_error": "In our tests on over 100 crystals, our DFT code's and VASP's mean charges of an element differed by 0.01 e in the median, and by about 0.3 e at most, in perchlorates, where our DFT code's match a calculation with all the electrons."}, "notes": ["Sites are numbered by element in the order of the structure's list, and are given only where an element's atoms differ by 0.05 e or more.", "A Bader charge is not an oxidation state: in a salt it's usually smaller, and in an alloy it also counts how the atoms share the space.", "Our own script averages the atoms' charges, and gives any maximum of the density on a bond between two like atoms of a non-metal or metalloid to those atoms.", "The remaining notes are on the crystal's structure and ground state.", "In a wide-gap oxide of Ti, V, Nb, Ta, Mo or W, the gap in r²SCAN is typically 0 to 15% below the measured edge of absorption, by our tests."], "values": {"mean_charges_e": {"Sr": 1.75, "Mo": 2.83, "As": 2.86, "O": -1.09}, "charges_of_unlike_sites_e": {"O1": -1.19, "O2": -0.9, "O3": -1.22, "O4": -1.22, "O5": -0.87, "O6": -1.16}, "mean_basin_volumes_Å3": {"Sr": 17.9, "Mo": 9.0, "As": 7.5, "O": 15.0}}, "structure": {"cell": {"a": 6.581, "b": 6.876, "c": 10.543, "beta": 91.63}, "sites": [["Sr", "2a", 0, 0, 0], ["Mo", "4e", 0.2517, 0.0454, 0.6647], ["As", "4e", 0.2428, 0.041, 0.3454], ["O", "4e", 0.0477, 0.6198, 0.8405], ["O", "4e", 0.2125, 0.6787, 0.0963], ["O", "4e", 0.2243, 0.185, 0.4728], ["O", "4e", 0.2432, 0.1474, 0.2016], ["O", "4e", 0.2575, 0.5102, 0.3222], ["O", "4e", 0.4615, 0.5899, 0.8603]], "relaxed_in": "r²SCAN", "starting_structure": "a calculated one from the Materials Project"}, "ground_state": {"method": "r²SCAN", "program": "our DFT code", "energy_above_hull_meV_per_atom": 23, "magnetic_order": "none"}, "notes_on_the_results": {"notes": ["The basins leave out 3% of the cell, where the density is under 0.001 electrons per bohr³."]}, "run_times": {"this_property": ["Our DFT code, r²SCAN single point with Bader charges (34 atoms, 90 k-points): 20 s on 16 vCPUs (AMD EPYC)."]}}